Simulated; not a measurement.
{"formula": "Ti5WSn2", "space_group": "I4/mmm", "property": "electric field gradients and quadrupole couplings", "method": {"name": "r²SCAN", "program": "dft", "known_error": "In our tests on 74 crystals, none a known magnet or with a U, 83 quadrupole couplings lay typically 10% from the measured ones, but small ones can be far off, and in four salts with nearly degenerate d orbitals Fe's Mössbauer splittings were mostly 1.6 to 3 times too large."}, "notes": ["The gradients are for atoms at rest. Vzz is the tensor's principal value of largest size. A coupling is the size of eQVzz/h, for the isotope's tabulated quadrupole moment Q (Stone, IAEA, INDC(NDS)-0833, 2021). A site's number counts its element's sites in the structure's order.", "Spin–orbit coupling is left out, which can move the gradients at and beside W and Sn. In our tests it moved some heavy elements' by next to nothing, and Bi's in Bi₂Se₃ by over half.", "We haven't compared a gradient at W with measurement, so the known error doesn't cover it."], "caution": "Some of these results are doubtful; see the notes after them.", "structure": {"cell": {"a": 4.797, "c": 12.205}, "sites": [["Ti", "2a", 0, 0, 0], ["Ti", "8g", 0, 0.5, 0.1158], ["W", "2b", 0, 0, 0.5], ["Sn", "4e", 0, 0, 0.2498]], "relaxed_in": "r²SCAN", "starting_structure": "a calculated one from the Alexandria database"}, "values": {"sites": {"Ti1": {"Vzz_1e21_V_per_m2": 4.84, "asymmetry": 0.0, "Vzz_axis": "along c (towards a neighbouring Sn)", "isotope": "49Ti", "quadrupole_coupling_size_MHz": 28.9, "highest_NQR_line_MHz": 6.19}, "Ti2": {"Vzz_1e21_V_per_m2": 1.96, "asymmetry": 0.14, "Vzz_axis": "at right angles to c", "isotope": "49Ti", "quadrupole_coupling_size_MHz": 11.7, "highest_NQR_line_MHz": 2.5}, "W": {"Vzz_1e21_V_per_m2": 24.1, "asymmetry": 0.0}, "Sn": {"Vzz_1e21_V_per_m2": -8.06, "asymmetry": 0.0}}}, "ground_state": {"method": "r²SCAN", "program": "dft", "energy_above_hull_meV_per_atom": 67, "magnetic_order": "ferromagnetic", "kind_of_order_is_decided_in_this_method": false}, "notes_on_the_results": {"notes": ["The run for the nuclei lost most of the crystal's weak moments, so its values aren't those of the magnetic state.", "At W and Sn, a coarser mesh of k-points may change the gradient by up to a quarter, or by 0.04 × 10²¹ V/m² where it is small.", "The remaining notes are on the crystal's structure and ground state.", "The magnetic order is undecided, since the lowest states are too close to rank with confidence. DFT often gives a metal weak moments that the real one lacks, so this one's may not be real."]}, "run_times": {"this_property": ["r²SCAN single point with electric field gradients, 2 runs (8 atoms, spin-polarised): 71 s (1,600 k-points) and 95 s (3,087 k-points) on 16 vCPUs (AMD EPYC)."]}}